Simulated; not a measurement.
{"formula": "LaPd2PtP", "space_group": "P4/nmm", "property": "band gap", "method": {"name": "HSE06, without phonons or spin–orbit coupling, but for the values that name the coupling", "program": "dft", "known_error": "In our tests HSE06 closed several narrow gaps, of up to 0.3 eV, and an optical one of 0.75 eV. A zero can also be false where the real crystal has a lower symmetry."}, "structure": {"origin_choice": 2, "cell": {"a": 5.804, "c": 5.505}, "sites": [["La", "2a", 0.75, 0.25, 0], ["Pd", "4e", 0, 0, 0.5], ["Pt", "2c", 0.25, 0.25, 0.1485], ["P", "2c", 0.25, 0.25, 0.7272]], "relaxed_in": "r²SCAN", "starting_structure": "a calculated one, made by putting other elements into a structure from the Materials Project or the Crystallography Open Database and relaxing it with the learned potential PET-OMat"}, "values": {"band_gap_eV": 0.0, "band_gap_with_spin_orbit_eV": 0.0}, "ground_state": {"method": "r²SCAN", "program": "dft", "energy_above_hull_meV_per_atom": 0, "band_gap_eV": 0.0, "band_gap_with_spin_orbit_eV": 0.0, "magnetic_order": "none"}, "notes_on_the_results": {"notes": ["When HSE06 is made self-consistent with spin–orbit coupling, there is still no gap."]}, "run_times": {"this_property": ["HSE06 single point with band energies (10 atoms, 5×5×5 k-mesh, bands at 10 k-points): 29 s on 16 vCPUs (AMD EPYC).", "r²SCAN+SOC single point with band energies (10 atoms, 150 k-points, with a search for the band edges over many further k-points): 18 s on 16 vCPUs (AMD EPYC).", "HSE06+SOC single point with band energies (10 atoms, 5×5×5 k-mesh, bands at 3 k-points): 2.2 min on 32 vCPUs (AMD EPYC).", "Together these used 85 vCPU-minutes."]}}